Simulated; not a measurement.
{"material": "amorphous Ti₀.₇Sm₀.₃O₁.₈₅ on 4H-SiC", "family": "amorphous insulators on GaN and silicon carbide", "design": {"channel": "4H-SiC", "host": "Ti", "guest": "Sm", "share": 0.3, "nitrogen": 0}, "what": "one periodic stack of amorphous Ti₀.₇Sm₀.₃O₁.₈₅ and 4H-SiC(0001), with two interfaces", "formula": "Sm10Ti23C120H24O73Si120", "method": "Quenched from the melt with the learned potential PET-MAD, and partly relaxed in r²SCAN (our DFT code) with the channel's inner planes held. The barriers use this stack's line-up, HSE06 edges for the channel, and dielectric-dependent PBE0 edges for the vibrating glass. The channel is two mirrored halves, whose backs are capped with hydrogen and face each other across a gap.", "check_against_measurements": {"summary": "Barriers for holes were compared with 18 photoemission values from three groups, mostly of simple oxides on GaN. A change of insulator within one group's values was 0.63 eV off, against 1.03 eV for predicting no change, but among the metal oxides alone it was hardly better than predicting no change. Barriers for electrons failed the same check (1.6 eV off, no better than no change), and oxynitrides, the interface's own dipole and the other properties are unchecked.", "properties": {"barrier for holes": {"bar": "missed, with an error in a change of 0.63 eV, where 0.5 was allowed and predicting no change gives 1.03", "least_change_taken_as_resolved": "0.65 eV"}}, "failed": {"barrier for electrons": "an error in a change of 1.63 eV, against a bar of 0.50 and 1.60 for predicting no change"}}, "known_limit": "Against 12 measured cases on GaN and SiC, ten of this method's conduction edges were within about 0.8 eV, as often high as low. MgO's was about 3 eV too low, and that of an oxide of Al and Ti 1.5 eV too high. So a change in the barrier for electrons between insulators was no better than predicting none. Where our DFT code holds a lanthanide's 4f shell in the core, it uses pslibrary's PAW files with an added f projector. That projector was set by agreement with VASP, so a repeat in VASP isn't wholly independent.", "caveats": ["The learned potential treated Sm as Y. DFT has Sm with its 4f shell in the core, so the edges leave out any 4f levels.", "By our own rule, a cell is partly crystallised if its cations' strongest Bragg peak is over half a perfect crystal's. Glassy ones have 0.15 to 0.4 of it, and some lie between.", "The hybrid's gaps of these glasses can miss those of real films by about 2 eV either way. Silica's is 9.9 eV against a measured 8.9 (Afanas'ev and Stesmans, 2000), and MgO's barriers on GaN are 2.3 eV for holes and 0.1 for electrons, against a measured 1.2 and 2.8 (Supardan and colleagues, 2019)."], "quench_ps": 13.8, "partly_crystallised": false, "strongest_bragg_peak_of_the_cations": 0.341, "barriers_ev": {"electrons": -0.15, "holes": 1.814}, "r2scan_gap_at_one_k_point_ev": 1.735, "largest_force_left_ev_angstrom": 0.488, "structure_from_learned_potential": {"lattice_angstrom": [[9.228, 5.328, 0.0], [-9.228, 5.328, 0.0], [0.0, 0.0, 43.809]], "sites_fractional": [["Si", 0.9979, 0.5032, 0.6254], ["Si", 0.1705, 0.8437, 0.6261], ["Si", 0.0032, 0.0076, 0.6264], ["Si", 0.1651, 0.3364, 0.625], ["Si", 0.3344, 0.6725, 0.6252], ["Si", 0.3338, 0.1721, 0.6253], ["Si", 0.4967, 0.5022, 0.6244], ["Si", 0.6687, 0.8332, 0.6277], ["Si", 0.5004, 0.0072, 0.6266], ["Si", 0.6638, 0.3398, 0.6263], ["Si", 0.8348, 0.672, 0.6264], ["Si", 0.8315, 0.169, 0.6259], ["C", 0.1667, 0.6729, 0.6119], ["C", 0.3354, 0.0064, 0.6112], ["C", 0.1681, 0.1714, 0.611], ["C", 0.3312, 0.5041, 0.6108], ["C", 0.5034, 0.8398, 0.6126], ["C", 0.4982, 0.3365, 0.6107], ["C", 0.6667, 0.6683, 0.6116], ["C", 0.8334, 0.0013, 0.6122], ["C", 0.6654, 0.1722, 0.612], ["C", 0.8319, 0.504, 0.6116], ["C", 0.0016, 0.8391, 0.6121], ["C", 0.9993, 0.3365, 0.6111], ["Si", 0.1666, 0.6678, 0.5684], ["Si", 0.3338, 0.0011, 0.5681], ["Si", 0.1668, 0.1673, 0.568], ["Si", 0.3327, 0.5005, 0.5679], ["Si", 0.5011, 0.8349, 0.5688], ["Si", 0.4997, 0.3336, 0.5679], ["Si", 0.6669, 0.6671, 0.5684], ["Si", 0.8332, 0.9998, 0.5688], ["Si", 0.6662, 0.1676, 0.5686], ["Si", 0.8327, 0.5005, 0.5684], ["Si", 0.0002, 0.8343, 0.5686], ["Si", 0.9998, 0.3337, 0.5682], ["C", 0.1667, 0.5, 0.5538], ["C", 0.3333, 0.8333, 0.5538], ["C", 0.1667, 1.0, 0.5538], ["C", 0.3333, 0.3333, 0.5538], ["C", 0.5, 0.6667, 0.5538], ["C", 0.5, 0.1667, 0.5538], ["C", 0.6667, 0.5, 0.5538], ["C", 0.8333, 0.8333, 0.5538], ["C", 0.6667, 1.0, 0.5538], ["C", 0.8333, 0.3333, 0.5538], ["C", 0.0, 0.6667, 0.5538], ["C", 0.0, 0.1667, 0.5538], ["Si", 0.1667, 0.5, 0.5106], ["Si", 0.3333, 0.8333, 0.5106], ["Si", 0.1667, 1.0, 0.5106], ["Si", 0.3333, 0.3333, 0.5106], ["Si", 0.5, 0.6667, 0.5106], ["Si", 0.5, 0.1667, 0.5106], ["Si", 0.6667, 0.5, 0.5106], ["Si", 0.8333, 0.8333, 0.5106], ["Si", 0.6667, 1.0, 0.5106], ["Si", 0.8333, 0.3333, 0.5106], ["Si", 0.0, 0.6667, 0.5106], ["Si", 0.0, 0.1667, 0.5106], ["C", 0.1667, 0.6667, 0.4962], ["C", 0.3333, 0.0, 0.4962], ["C", 0.1667, 0.1667, 0.4962], ["C", 0.3333, 0.5, 0.4962], ["C", 0.5, 0.8333, 0.4962], ["C", 0.5, 0.3333, 0.4962], ["C", 0.6667, 0.6667, 0.4962], ["C", 0.8333, 0.0, 0.4962], ["C", 0.6667, 0.1667, 0.4962], ["C", 0.8333, 0.5, 0.4962], ["C", 0.0, 0.8333, 0.4962], ["C", 0.0, 0.3333, 0.4962], ["Si", 0.1667, 0.6667, 0.4531], ["Si", 0.3333, 0.0, 0.4531], ["Si", 0.1667, 0.1667, 0.4531], ["Si", 0.3333, 0.5, 0.4531], ["Si", 0.5, 0.8333, 0.4531], ["Si", 0.5, 0.3333, 0.4531], ["Si", 0.6667, 0.6667, 0.4531], ["Si", 0.8333, 0.0, 0.4531], ["Si", 0.6667, 0.1667, 0.4531], ["Si", 0.8333, 0.5, 0.4531], ["Si", 0.0, 0.8333, 0.4531], ["Si", 0.0, 0.3333, 0.4531], ["C", 1.0, 0.5, 0.4389], ["C", 0.1667, 0.8333, 0.4389], ["C", 0.0, 0.0, 0.4389], ["C", 0.1667, 0.3333, 0.4389], ["C", 0.3333, 0.6667, 0.4389], ["C", 0.3333, 0.1667, 0.4389], ["C", 0.5, 0.5, 0.4389], ["C", 0.6667, 0.8333, 0.4389], ["C", 0.5, 1.0, 0.4389], ["C", 0.6667, 0.3333, 0.4389], ["C", 0.8333, 0.6667, 0.4389], ["C", 0.8333, 0.1667, 0.4389], ["Si", 1.0, 0.5, 0.3956], ["Si", 0.1667, 0.8333, 0.3956], ["Si", 0.0, 0.0, 0.3956], ["Si", 0.1667, 0.3333, 0.3956], ["Si", 0.3333, 0.6667, 0.3956], ["Si", 0.3333, 0.1667, 0.3956], ["Si", 0.5, 0.5, 0.3956], ["Si", 0.6667, 0.8333, 0.3956], ["Si", 0.5, 1.0, 0.3956], ["Si", 0.6667, 0.3333, 0.3956], ["Si", 0.8333, 0.6667, 0.3956], ["Si", 0.8333, 0.1667, 0.3956], ["C", 0.1667, 0.6667, 0.3812], ["C", 0.3333, 0.0, 0.3812], ["C", 0.1667, 0.1667, 0.3812], ["C", 0.3333, 0.5, 0.3812], ["C", 0.5, 0.8333, 0.3812], ["C", 0.5, 0.3333, 0.3812], ["C", 0.6667, 0.6667, 0.3812], ["C", 0.8333, 0.0, 0.3812], ["C", 0.6667, 0.1667, 0.3812], ["C", 0.8333, 0.5, 0.3812], ["C", 0.0, 0.8333, 0.3812], ["C", 0.0, 0.3333, 0.3812], ["H", 0.1667, 0.6667, 0.3568], ["H", 0.3333, 0.0, 0.3568], ["H", 0.1667, 0.1667, 0.3568], ["H", 0.3333, 0.5, 0.3568], ["H", 0.5, 0.8333, 0.3568], ["H", 0.5, 0.3333, 0.3568], ["H", 0.6667, 0.6667, 0.3568], ["H", 0.8333, 0.0, 0.3568], ["H", 0.6667, 0.1667, 0.3568], ["H", 0.8333, 0.5, 0.3568], ["H", 0.0, 0.8333, 0.3568], ["H", 0.0, 0.3333, 0.3568], ["Si", 0.9966, 0.5003, 0.9991], ["Si", 0.1694, 0.8352, 0.9987], ["Si", 0.9996, 0.9984, 0.0005], ["Si", 0.1676, 0.3325, 0.9977], ["Si", 0.3343, 0.6661, 0.9992], ["Si", 0.3365, 0.171, 0.0003], ["Si", 0.502, 0.5022, 0.0014], ["Si", 0.6667, 0.8329, 0.0001], ["Si", 0.5031, 0.0033, 0.9992], ["Si", 0.6683, 0.3334, 0.0024], ["Si", 0.8347, 0.668, 0.9988], ["Si", 0.8348, 0.1673, 0.9989], ["C", 0.167, 0.6664, 0.0129], ["C", 0.3345, 0.0022, 0.0138], ["C", 0.167, 0.167, 0.0137], ["C", 0.333, 0.5, 0.0139], ["C", 0.4999, 0.8331, 0.0134], ["C", 0.5011, 0.3354, 0.0153], ["C", 0.6689, 0.6682, 0.0146], ["C", 0.8327, 0.9993, 0.0143], ["C", 0.6686, 0.1663, 0.015], ["C", 0.8348, 0.5031, 0.0147], ["C", 0.002, 0.8327, 0.014], ["C", 0.0021, 0.336, 0.0132], ["Si", 0.1667, 0.6664, 0.0568], ["Si", 0.3332, 0.0004, 0.057], ["Si", 0.1665, 0.1668, 0.0571], ["Si", 0.3327, 0.4999, 0.0572], ["Si", 0.4999, 0.8332, 0.0571], ["Si", 0.4999, 0.3335, 0.058], ["Si", 0.6675, 0.6672, 0.0575], ["Si", 0.8329, 0.9999, 0.0573], ["Si", 0.6671, 0.1662, 0.0575], ["Si", 0.8342, 0.501, 0.0576], ["Si", 0.0005, 0.833, 0.0571], ["Si", 0.0005, 0.334, 0.0567], ["C", 0.1667, 0.5, 0.0717], ["C", 0.3333, 0.8333, 0.0717], ["C", 0.1667, 1.0, 0.0717], ["C", 0.3333, 0.3333, 0.0717], ["C", 0.5, 0.6667, 0.0717], ["C", 0.5, 0.1667, 0.0717], ["C", 0.6667, 0.5, 0.0717], ["C", 0.8333, 0.8333, 0.0717], ["C", 0.6667, 1.0, 0.0717], ["C", 0.8333, 0.3333, 0.0717], ["C", 0.0, 0.6667, 0.0717], ["C", 0.0, 0.1667, 0.0717], ["Si", 0.1667, 0.5, 0.1149], ["Si", 0.3333, 0.8333, 0.1149], ["Si", 0.1667, 1.0, 0.1149], ["Si", 0.3333, 0.3333, 0.1149], ["Si", 0.5, 0.6667, 0.1149], ["Si", 0.5, 0.1667, 0.1149], ["Si", 0.6667, 0.5, 0.1149], ["Si", 0.8333, 0.8333, 0.1149], ["Si", 0.6667, 1.0, 0.1149], ["Si", 0.8333, 0.3333, 0.1149], ["Si", 0.0, 0.6667, 0.1149], ["Si", 0.0, 0.1667, 0.1149], ["C", 0.1667, 0.6667, 0.1293], ["C", 0.3333, 0.0, 0.1293], ["C", 0.1667, 0.1667, 0.1293], ["C", 0.3333, 0.5, 0.1293], ["C", 0.5, 0.8333, 0.1293], ["C", 0.5, 0.3333, 0.1293], ["C", 0.6667, 0.6667, 0.1293], ["C", 0.8333, 0.0, 0.1293], ["C", 0.6667, 0.1667, 0.1293], ["C", 0.8333, 0.5, 0.1293], ["C", 0.0, 0.8333, 0.1293], ["C", 0.0, 0.3333, 0.1293], ["Si", 0.1667, 0.6667, 0.1724], ["Si", 0.3333, 0.0, 0.1724], ["Si", 0.1667, 0.1667, 0.1724], ["Si", 0.3333, 0.5, 0.1724], ["Si", 0.5, 0.8333, 0.1724], ["Si", 0.5, 0.3333, 0.1724], ["Si", 0.6667, 0.6667, 0.1724], ["Si", 0.8333, 0.0, 0.1724], ["Si", 0.6667, 0.1667, 0.1724], ["Si", 0.8333, 0.5, 0.1724], ["Si", 0.0, 0.8333, 0.1724], ["Si", 0.0, 0.3333, 0.1724], ["C", 1.0, 0.5, 0.1867], ["C", 0.1667, 0.8333, 0.1867], ["C", 0.0, 0.0, 0.1867], ["C", 0.1667, 0.3333, 0.1867], ["C", 0.3333, 0.6667, 0.1867], ["C", 0.3333, 0.1667, 0.1867], ["C", 0.5, 0.5, 0.1867], ["C", 0.6667, 0.8333, 0.1867], ["C", 0.5, 1.0, 0.1867], ["C", 0.6667, 0.3333, 0.1867], ["C", 0.8333, 0.6667, 0.1867], ["C", 0.8333, 0.1667, 0.1867], ["Si", 1.0, 0.5, 0.2299], ["Si", 0.1667, 0.8333, 0.2299], ["Si", 0.0, 0.0, 0.2299], ["Si", 0.1667, 0.3333, 0.2299], ["Si", 0.3333, 0.6667, 0.2299], ["Si", 0.3333, 0.1667, 0.2299], ["Si", 0.5, 0.5, 0.2299], ["Si", 0.6667, 0.8333, 0.2299], ["Si", 0.5, 1.0, 0.2299], ["Si", 0.6667, 0.3333, 0.2299], ["Si", 0.8333, 0.6667, 0.2299], ["Si", 0.8333, 0.1667, 0.2299], ["C", 0.1667, 0.6667, 0.2443], ["C", 0.3333, 0.0, 0.2443], ["C", 0.1667, 0.1667, 0.2443], ["C", 0.3333, 0.5, 0.2443], ["C", 0.5, 0.8333, 0.2443], ["C", 0.5, 0.3333, 0.2443], ["C", 0.6667, 0.6667, 0.2443], ["C", 0.8333, 0.0, 0.2443], ["C", 0.6667, 0.1667, 0.2443], ["C", 0.8333, 0.5, 0.2443], ["C", 0.0, 0.8333, 0.2443], ["C", 0.0, 0.3333, 0.2443], ["H", 0.1667, 0.6667, 0.2687], ["H", 0.3333, 0.0, 0.2687], ["H", 0.1667, 0.1667, 0.2687], ["H", 0.3333, 0.5, 0.2687], ["H", 0.5, 0.8333, 0.2687], ["H", 0.5, 0.3333, 0.2687], ["H", 0.6667, 0.6667, 0.2687], ["H", 0.8333, 0.0, 0.2687], ["H", 0.6667, 0.1667, 0.2687], ["H", 0.8333, 0.5, 0.2687], ["H", 0.0, 0.8333, 0.2687], ["H", 0.0, 0.3333, 0.2687], ["O", 0.489, 0.1981, 0.716], ["O", 0.3349, 0.6628, 0.9602], ["O", 0.8863, 0.4868, 0.7245], ["Ti", 0.843, 0.2927, 0.8027], ["O", 0.3452, 0.8275, 0.7957], ["O", 0.8456, 0.6856, 0.6638], ["O", 0.5204, 0.8766, 0.7526], ["O", 0.352, 0.1894, 0.9626], ["O", 0.7553, 0.8743, 0.7218], ["O", 0.5218, 0.0521, 0.8856], ["O", 0.4317, 0.6437, 0.7188], ["Ti", 0.1495, 0.1725, 0.6913], ["O", 0.917, 0.7408, 0.7218], ["O", 0.4785, 0.4902, 0.6617], ["Ti", 0.9271, 0.6071, 0.7565], ["O", 0.3634, 0.1163, 0.8369], ["Sm", 0.9178, 0.3231, 0.6979], ["Ti", 0.7924, 0.4369, 0.9335], ["O", 0.2179, 0.2302, 0.7686], ["O", 0.5483, 0.414, 0.8572], ["O", 0.6318, 0.5379, 0.7121], ["O", 0.7076, 0.0476, 0.8446], ["Sm", 0.7308, 0.8661, 0.8659], ["O", 0.1287, 0.5121, 0.9118], ["Ti", 0.851, 0.0583, 0.741], ["Ti", 0.5196, 0.3772, 0.69], ["O", 0.2522, 0.8268, 0.8483], ["O", 0.901, 0.4578, 0.7848], ["O", 0.8608, 0.5787, 0.9022], ["Ti", 0.4188, 0.3547, 0.9335], ["O", 0.987, 0.5085, 0.9604], ["O", 0.5016, 0.7894, 0.9045], ["Ti", 0.3701, 0.2516, 0.8626], ["O", 0.6004, 0.4056, 0.9181], ["O", 0.4728, 0.7776, 0.8459], ["Ti", 0.8982, 0.8714, 0.7994], ["O", 0.5426, 0.3859, 0.772], ["O", 0.9608, 0.9729, 0.7641], ["Ti", 0.2735, 0.9441, 0.8158], ["O", 0.636, 0.1841, 0.7869], ["Sm", 0.6022, 0.9468, 0.7992], ["O", 0.4267, 0.5317, 0.8053], ["Ti", 0.8333, 0.8442, 0.9398], ["O", 0.6643, 0.8181, 0.9617], ["Ti", 0.1756, 0.6548, 0.9359], ["O", 0.6728, 0.688, 0.911], ["Ti", 0.4079, 0.8594, 0.8755], ["O", 0.7414, 0.1173, 0.722], ["O", 0.3347, 0.1736, 0.6639], ["Ti", 0.6978, 0.5585, 0.8865], ["O", 0.0327, 0.3411, 0.8195], ["O", 0.8243, 0.1689, 0.6622], ["Sm", 0.9969, 0.2756, 0.9271], ["O", 0.8335, 0.6742, 0.9613], ["O", 0.3284, 0.3524, 0.7082], ["Ti", 0.4963, 0.6627, 0.9309], ["O", 0.1503, 0.5078, 0.7083], ["O", 0.3388, 0.6722, 0.6626], ["O", 0.948, 0.0036, 0.8352], ["O", 0.33, 0.8693, 0.7136], ["Ti", 0.3488, 0.024, 0.6921], ["Sm", 0.3652, 0.022, 0.9314], ["Ti", 0.1687, 0.0555, 0.7607], ["O", 0.1738, 0.3276, 0.9607], ["O", 0.6443, 0.3524, 0.6635], ["O", 0.0272, 0.0331, 0.6637], ["O", 0.9901, 0.5041, 0.6623], ["O", 0.2203, 0.2819, 0.8536], ["O", 0.0178, 0.1825, 0.7175], ["Sm", 0.0757, 0.6818, 0.6967], ["O", 0.9314, 0.2093, 0.8773], ["Sm", 0.6321, 0.5511, 0.8129], ["O", 0.2621, 0.5809, 0.7697], ["Sm", 0.2795, 0.5972, 0.8192], ["O", 0.5039, 0.0078, 0.9627], ["O", 0.1082, 0.9232, 0.8007], ["Ti", 0.7718, 0.7268, 0.6997], ["O", 0.389, 0.4847, 0.9122], ["O", 0.7929, 0.2959, 0.911], ["O", 0.8463, 0.1702, 0.9626], ["O", 0.2684, 0.8073, 0.9081], ["Sm", 0.3753, 0.4582, 0.7565], ["Ti", 0.0296, 0.1991, 0.844], ["O", 0.8703, 0.9554, 0.9073], ["O", 0.843, 0.6806, 0.7867], ["Ti", 0.3221, 0.7592, 0.7543], ["Ti", 0.5239, 0.2161, 0.7608], ["O", 0.7581, 0.6822, 0.8533], ["O", 0.4878, 0.0112, 0.6648], ["O", 0.9822, 0.9802, 0.9634], ["O", 0.4982, 0.5062, 0.964], ["O", 0.1799, 0.832, 0.9612], ["O", 0.832, 0.1215, 0.7809], ["O", 0.166, 0.3325, 0.663], ["O", 0.3485, 0.0639, 0.7731], ["Ti", 0.7347, 0.1925, 0.871], ["Ti", 0.3069, 0.523, 0.6902], ["O", 0.7065, 0.8134, 0.8067], ["O", 0.6706, 0.8185, 0.6649], ["O", 0.1955, 0.0494, 0.7164], ["O", 0.3374, 0.1951, 0.903], ["O", 0.1198, 0.722, 0.7511], ["Sm", 0.5678, 0.89, 0.7009], ["O", 0.6782, 0.3392, 0.9659], ["O", 0.771, 0.3199, 0.8417], ["O", 0.1863, 0.8666, 0.6637]]}, "structure_after_r2scan": {"lattice_angstrom": [[9.228, 5.328, 0.0], [-9.228, 5.328, 0.0], [0.0, 0.0, 43.809]], "sites_fractional": [["Si", 0.995, 0.4968, 0.6251], ["Si", 0.1671, 0.838, 0.6253], ["Si", 0.0003, 0.0024, 0.6258], ["Si", 0.161, 0.3303, 0.625], ["Si", 0.332, 0.6669, 0.6254], ["Si", 0.331, 0.1668, 0.6248], ["Si", 0.4945, 0.4965, 0.6243], ["Si", 0.6675, 0.8277, 0.6273], ["Si", 0.4969, 0.0013, 0.626], ["Si", 0.6617, 0.3342, 0.6254], ["Si", 0.8321, 0.6665, 0.6265], ["Si", 0.8262, 0.1611, 0.6255], ["C", 0.1646, 0.6677, 0.612], ["C", 0.3324, 0.0014, 0.6108], ["C", 0.1657, 0.1671, 0.6108], ["C", 0.3287, 0.499, 0.611], ["C", 0.5011, 0.8345, 0.6127], ["C", 0.4961, 0.3318, 0.6103], ["C", 0.6644, 0.6629, 0.6115], ["C", 0.8312, 0.9963, 0.6117], ["C", 0.6623, 0.167, 0.6115], ["C", 0.8303, 0.4999, 0.6115], ["C", 0.9984, 0.8339, 0.612], ["C", 0.9955, 0.3303, 0.6111], ["Si", 0.1663, 0.6669, 0.5684], ["Si", 0.3334, 0.0004, 0.5679], ["Si", 0.1665, 0.1668, 0.5679], ["Si", 0.3322, 0.4996, 0.568], ["Si", 0.5008, 0.8339, 0.5688], ["Si", 0.4993, 0.3328, 0.5677], ["Si", 0.6666, 0.6661, 0.5683], ["Si", 0.8329, 0.9989, 0.5685], ["Si", 0.6656, 0.1667, 0.5683], ["Si", 0.8324, 0.4999, 0.5683], ["Si", 0.9994, 0.8333, 0.5684], ["Si", 0.9992, 0.3326, 0.5682], ["C", 0.1667, 0.5, 0.5538], ["C", 0.3333, 0.8333, 0.5538], ["C", 0.1667, 1.0, 0.5538], ["C", 0.3333, 0.3333, 0.5538], ["C", 0.5, 0.6667, 0.5538], ["C", 0.5, 0.1667, 0.5538], ["C", 0.6667, 0.5, 0.5538], ["C", 0.8333, 0.8333, 0.5538], ["C", 0.6667, 1.0, 0.5538], ["C", 0.8333, 0.3333, 0.5538], ["C", 0.0, 0.6667, 0.5538], ["C", 0.0, 0.1667, 0.5538], ["Si", 0.1667, 0.5, 0.5106], ["Si", 0.3333, 0.8333, 0.5106], ["Si", 0.1667, 1.0, 0.5106], ["Si", 0.3333, 0.3333, 0.5106], ["Si", 0.5, 0.6667, 0.5106], ["Si", 0.5, 0.1667, 0.5106], ["Si", 0.6667, 0.5, 0.5106], ["Si", 0.8333, 0.8333, 0.5106], ["Si", 0.6667, 1.0, 0.5106], ["Si", 0.8333, 0.3333, 0.5106], ["Si", 0.0, 0.6667, 0.5106], ["Si", 0.0, 0.1667, 0.5106], ["C", 0.1667, 0.6667, 0.4962], ["C", 0.3333, 0.0, 0.4962], ["C", 0.1667, 0.1667, 0.4962], ["C", 0.3333, 0.5, 0.4962], ["C", 0.5, 0.8333, 0.4962], ["C", 0.5, 0.3333, 0.4962], ["C", 0.6667, 0.6667, 0.4962], ["C", 0.8333, 0.0, 0.4962], ["C", 0.6667, 0.1667, 0.4962], ["C", 0.8333, 0.5, 0.4962], ["C", 0.0, 0.8333, 0.4962], ["C", 0.0, 0.3333, 0.4962], ["Si", 0.1667, 0.6667, 0.4531], ["Si", 0.3333, 0.0, 0.4531], ["Si", 0.1667, 0.1667, 0.4531], ["Si", 0.3333, 0.5, 0.4531], ["Si", 0.5, 0.8333, 0.4531], ["Si", 0.5, 0.3333, 0.4531], ["Si", 0.6667, 0.6667, 0.4531], ["Si", 0.8333, 0.0, 0.4531], ["Si", 0.6667, 0.1667, 0.4531], ["Si", 0.8333, 0.5, 0.4531], ["Si", 0.0, 0.8333, 0.4531], ["Si", 0.0, 0.3333, 0.4531], ["C", 1.0, 0.5, 0.4389], ["C", 0.1667, 0.8333, 0.4389], ["C", 0.0, 0.0, 0.4389], ["C", 0.1667, 0.3333, 0.4389], ["C", 0.3333, 0.6667, 0.4389], ["C", 0.3333, 0.1667, 0.4389], ["C", 0.5, 0.5, 0.4389], ["C", 0.6667, 0.8333, 0.4389], ["C", 0.5, 1.0, 0.4389], ["C", 0.6667, 0.3333, 0.4389], ["C", 0.8333, 0.6667, 0.4389], ["C", 0.8333, 0.1667, 0.4389], ["Si", 1.0, 0.5, 0.3956], ["Si", 0.1667, 0.8333, 0.3956], ["Si", 0.0, 0.0, 0.3956], ["Si", 0.1667, 0.3333, 0.3956], ["Si", 0.3333, 0.6667, 0.3956], ["Si", 0.3333, 0.1667, 0.3956], ["Si", 0.5, 0.5, 0.3956], ["Si", 0.6667, 0.8333, 0.3956], ["Si", 0.5, 1.0, 0.3956], ["Si", 0.6667, 0.3333, 0.3956], ["Si", 0.8333, 0.6667, 0.3956], ["Si", 0.8333, 0.1667, 0.3956], ["C", 0.1667, 0.6667, 0.3812], ["C", 0.3333, 0.0, 0.3812], ["C", 0.1667, 0.1667, 0.3812], ["C", 0.3333, 0.5, 0.3812], ["C", 0.5, 0.8333, 0.3812], ["C", 0.5, 0.3333, 0.3812], ["C", 0.6667, 0.6667, 0.3812], ["C", 0.8333, 0.0, 0.3812], ["C", 0.6667, 0.1667, 0.3812], ["C", 0.8333, 0.5, 0.3812], ["C", 0.0, 0.8333, 0.3812], ["C", 0.0, 0.3333, 0.3812], ["H", 0.1667, 0.6667, 0.3568], ["H", 0.3333, 0.0, 0.3568], ["H", 0.1667, 0.1667, 0.3568], ["H", 0.3333, 0.5, 0.3568], ["H", 0.5, 0.8333, 0.3568], ["H", 0.5, 0.3333, 0.3568], ["H", 0.6667, 0.6667, 0.3568], ["H", 0.8333, 0.0, 0.3568], ["H", 0.6667, 0.1667, 0.3568], ["H", 0.8333, 0.5, 0.3568], ["H", 0.0, 0.8333, 0.3568], ["H", 0.0, 0.3333, 0.3568], ["Si", 0.001, 0.5039, 0.0022], ["Si", 0.1704, 0.8328, 0.9985], ["Si", 0.0, 0.0008, 0.0004], ["Si", 0.1706, 0.3321, 0.9982], ["Si", 0.3345, 0.6651, 0.9997], ["Si", 0.3355, 0.168, 0.0006], ["Si", 0.5022, 0.5024, 0.0008], ["Si", 0.6673, 0.8338, 0.0005], ["Si", 0.5037, 0.0036, 0.9988], ["Si", 0.6725, 0.336, 0.0007], ["Si", 0.8375, 0.6701, 0.0003], ["Si", 0.8382, 0.1739, 0.9994], ["C", 0.1707, 0.6686, 0.0144], ["C", 0.3352, 0.0008, 0.0137], ["C", 0.1675, 0.1665, 0.0141], ["C", 0.3342, 0.4998, 0.0141], ["C", 0.5006, 0.8336, 0.0132], ["C", 0.5035, 0.3355, 0.014], ["C", 0.6693, 0.6684, 0.0145], ["C", 0.8335, 0.0027, 0.0138], ["C", 0.6698, 0.1683, 0.0143], ["C", 0.8349, 0.5035, 0.0154], ["C", 0.0048, 0.8359, 0.0139], ["C", 0.0058, 0.3373, 0.014], ["Si", 0.1678, 0.6672, 0.0575], ["Si", 0.3331, 0.9998, 0.057], ["Si", 0.1664, 0.1664, 0.0573], ["Si", 0.3327, 0.4997, 0.0573], ["Si", 0.4999, 0.8332, 0.057], ["Si", 0.5008, 0.3336, 0.0574], ["Si", 0.667, 0.6668, 0.0576], ["Si", 0.833, 0.0006, 0.0572], ["Si", 0.6671, 0.1667, 0.0572], ["Si", 0.8332, 0.5006, 0.058], ["Si", 0.0014, 0.8339, 0.0572], ["Si", 0.0015, 0.3339, 0.0572], ["C", 0.1667, 0.5, 0.0717], ["C", 0.3333, 0.8333, 0.0717], ["C", 0.1667, 1.0, 0.0717], ["C", 0.3333, 0.3333, 0.0717], ["C", 0.5, 0.6667, 0.0717], ["C", 0.5, 0.1667, 0.0717], ["C", 0.6667, 0.5, 0.0717], ["C", 0.8333, 0.8333, 0.0717], ["C", 0.6667, 1.0, 0.0717], ["C", 0.8333, 0.3333, 0.0717], ["C", 0.0, 0.6667, 0.0717], ["C", 0.0, 0.1667, 0.0717], ["Si", 0.1667, 0.5, 0.1149], ["Si", 0.3333, 0.8333, 0.1149], ["Si", 0.1667, 1.0, 0.1149], ["Si", 0.3333, 0.3333, 0.1149], ["Si", 0.5, 0.6667, 0.1149], ["Si", 0.5, 0.1667, 0.1149], ["Si", 0.6667, 0.5, 0.1149], ["Si", 0.8333, 0.8333, 0.1149], ["Si", 0.6667, 1.0, 0.1149], ["Si", 0.8333, 0.3333, 0.1149], ["Si", 0.0, 0.6667, 0.1149], ["Si", 0.0, 0.1667, 0.1149], ["C", 0.1667, 0.6667, 0.1293], ["C", 0.3333, 0.0, 0.1293], ["C", 0.1667, 0.1667, 0.1293], ["C", 0.3333, 0.5, 0.1293], ["C", 0.5, 0.8333, 0.1293], ["C", 0.5, 0.3333, 0.1293], ["C", 0.6667, 0.6667, 0.1293], ["C", 0.8333, 0.0, 0.1293], ["C", 0.6667, 0.1667, 0.1293], ["C", 0.8333, 0.5, 0.1293], ["C", 0.0, 0.8333, 0.1293], ["C", 0.0, 0.3333, 0.1293], ["Si", 0.1667, 0.6667, 0.1724], ["Si", 0.3333, 0.0, 0.1724], ["Si", 0.1667, 0.1667, 0.1724], ["Si", 0.3333, 0.5, 0.1724], ["Si", 0.5, 0.8333, 0.1724], ["Si", 0.5, 0.3333, 0.1724], ["Si", 0.6667, 0.6667, 0.1724], ["Si", 0.8333, 0.0, 0.1724], ["Si", 0.6667, 0.1667, 0.1724], ["Si", 0.8333, 0.5, 0.1724], ["Si", 0.0, 0.8333, 0.1724], ["Si", 0.0, 0.3333, 0.1724], ["C", 1.0, 0.5, 0.1867], ["C", 0.1667, 0.8333, 0.1867], ["C", 0.0, 0.0, 0.1867], ["C", 0.1667, 0.3333, 0.1867], ["C", 0.3333, 0.6667, 0.1867], ["C", 0.3333, 0.1667, 0.1867], ["C", 0.5, 0.5, 0.1867], ["C", 0.6667, 0.8333, 0.1867], ["C", 0.5, 1.0, 0.1867], ["C", 0.6667, 0.3333, 0.1867], ["C", 0.8333, 0.6667, 0.1867], ["C", 0.8333, 0.1667, 0.1867], ["Si", 1.0, 0.5, 0.2299], ["Si", 0.1667, 0.8333, 0.2299], ["Si", 0.0, 0.0, 0.2299], ["Si", 0.1667, 0.3333, 0.2299], ["Si", 0.3333, 0.6667, 0.2299], ["Si", 0.3333, 0.1667, 0.2299], ["Si", 0.5, 0.5, 0.2299], ["Si", 0.6667, 0.8333, 0.2299], ["Si", 0.5, 1.0, 0.2299], ["Si", 0.6667, 0.3333, 0.2299], ["Si", 0.8333, 0.6667, 0.2299], ["Si", 0.8333, 0.1667, 0.2299], ["C", 0.1667, 0.6667, 0.2443], ["C", 0.3333, 0.0, 0.2443], ["C", 0.1667, 0.1667, 0.2443], ["C", 0.3333, 0.5, 0.2443], ["C", 0.5, 0.8333, 0.2443], ["C", 0.5, 0.3333, 0.2443], ["C", 0.6667, 0.6667, 0.2443], ["C", 0.8333, 0.0, 0.2443], ["C", 0.6667, 0.1667, 0.2443], ["C", 0.8333, 0.5, 0.2443], ["C", 0.0, 0.8333, 0.2443], ["C", 0.0, 0.3333, 0.2443], ["H", 0.1667, 0.6667, 0.2687], ["H", 0.3333, 0.0, 0.2687], ["H", 0.1667, 0.1667, 0.2687], ["H", 0.3333, 0.5, 0.2687], ["H", 0.5, 0.8333, 0.2687], ["H", 0.5, 0.3333, 0.2687], ["H", 0.6667, 0.6667, 0.2687], ["H", 0.8333, 0.0, 0.2687], ["H", 0.6667, 0.1667, 0.2687], ["H", 0.8333, 0.5, 0.2687], ["H", 0.0, 0.8333, 0.2687], ["H", 0.0, 0.3333, 0.2687], ["O", 0.4813, 0.1772, 0.7136], ["O", 0.3298, 0.6546, 0.9606], ["O", 0.8678, 0.4591, 0.7245], ["Ti", 0.8145, 0.2556, 0.8026], ["O", 0.3253, 0.8126, 0.7956], ["O", 0.8403, 0.6732, 0.6643], ["O", 0.498, 0.8435, 0.7523], ["O", 0.3405, 0.1767, 0.9631], ["O", 0.744, 0.8523, 0.7227], ["O", 0.5014, 0.0396, 0.8855], ["O", 0.4413, 0.6244, 0.7157], ["Ti", 0.143, 0.1572, 0.6912], ["O", 0.8989, 0.7151, 0.7234], ["O", 0.4753, 0.4783, 0.6615], ["Ti", 0.9058, 0.5777, 0.7561], ["O", 0.3439, 0.1209, 0.8353], ["Sm", 0.9157, 0.3047, 0.6977], ["Ti", 0.8379, 0.3845, 0.936], ["O", 0.2211, 0.2221, 0.768], ["O", 0.5259, 0.3788, 0.8632], ["O", 0.6195, 0.5136, 0.7129], ["O", 0.6733, 0.0023, 0.8485], ["Sm", 0.7243, 0.8259, 0.8672], ["O", 0.0679, 0.4607, 0.9182], ["Ti", 0.8395, 0.0348, 0.7417], ["Ti", 0.5104, 0.3547, 0.6883], ["O", 0.2665, 0.8506, 0.8501], ["O", 0.8467, 0.4182, 0.7857], ["O", 0.8296, 0.51, 0.9088], ["Ti", 0.3762, 0.339, 0.9356], ["O", 0.9958, 0.5218, 0.965], ["O", 0.5247, 0.7948, 0.9035], ["Ti", 0.341, 0.2361, 0.8646], ["O", 0.5357, 0.3577, 0.9197], ["O", 0.4414, 0.7318, 0.8459], ["Ti", 0.8937, 0.8483, 0.7996], ["O", 0.5573, 0.3483, 0.768], ["O", 0.954, 0.9555, 0.7646], ["Ti", 0.2734, 0.9436, 0.8149], ["O", 0.6106, 0.1357, 0.7893], ["Sm", 0.5793, 0.9018, 0.8008], ["O", 0.4623, 0.4921, 0.8059], ["Ti", 0.8271, 0.8289, 0.9417], ["O", 0.6666, 0.8204, 0.9621], ["Ti", 0.1636, 0.6306, 0.9369], ["O", 0.6709, 0.6672, 0.9143], ["Ti", 0.4027, 0.8395, 0.8747], ["O", 0.7288, 0.0989, 0.7243], ["O", 0.3305, 0.1668, 0.6634], ["Ti", 0.6742, 0.5136, 0.8938], ["O", 0.006, 0.3075, 0.8166], ["O", 0.8093, 0.1478, 0.6617], ["Sm", 0.9934, 0.1888, 0.9259], ["O", 0.8459, 0.6895, 0.963], ["O", 0.3207, 0.3333, 0.7071], ["Ti", 0.4921, 0.6579, 0.9313], ["O", 0.153, 0.5007, 0.7097], ["O", 0.3349, 0.6631, 0.663], ["O", 0.9516, 0.9822, 0.8359], ["O", 0.3155, 0.8549, 0.7141], ["Ti", 0.3364, 0.0043, 0.6908], ["Sm", 0.3552, 0.0123, 0.9299], ["Ti", 0.1627, 0.0457, 0.76], ["O", 0.1816, 0.3195, 0.9608], ["O", 0.6411, 0.3414, 0.6627], ["O", 0.0221, 0.023, 0.6632], ["O", 0.987, 0.4912, 0.6619], ["O", 0.214, 0.2954, 0.8502], ["O", 0.0076, 0.1585, 0.7181], ["Sm", 0.0684, 0.6695, 0.6968], ["O", 0.9208, 0.1816, 0.8741], ["Sm", 0.6539, 0.4677, 0.8169], ["O", 0.2842, 0.5619, 0.7729], ["Sm", 0.2862, 0.5164, 0.8231], ["O", 0.5032, 0.0073, 0.9622], ["O", 0.1036, 0.906, 0.7997], ["Ti", 0.757, 0.7038, 0.6999], ["O", 0.3705, 0.4919, 0.9124], ["O", 0.771, 0.2282, 0.9108], ["O", 0.858, 0.2, 0.9625], ["O", 0.2648, 0.7711, 0.9072], ["Sm", 0.4151, 0.4538, 0.7542], ["Ti", 0.0159, 0.175, 0.8418], ["O", 0.8807, 0.9402, 0.9076], ["O", 0.8353, 0.6579, 0.7878], ["Ti", 0.3028, 0.729, 0.7578], ["Ti", 0.5226, 0.1761, 0.7574], ["O", 0.7476, 0.6255, 0.8587], ["O", 0.479, 0.9998, 0.664], ["O", 0.9783, 0.9938, 0.9626], ["O", 0.4917, 0.5057, 0.9634], ["O", 0.1792, 0.8203, 0.9609], ["O", 0.8156, 0.09, 0.7818], ["O", 0.1564, 0.3222, 0.6632], ["O", 0.3401, 0.0478, 0.7709], ["Ti", 0.7045, 0.1559, 0.8718], ["Ti", 0.3028, 0.5081, 0.6897], ["O", 0.712, 0.7981, 0.8114], ["O", 0.6701, 0.8074, 0.6644], ["O", 0.1851, 0.0329, 0.7158], ["O", 0.2672, 0.1771, 0.904], ["O", 0.0992, 0.68, 0.7525], ["Sm", 0.5533, 0.8714, 0.6996], ["O", 0.6974, 0.3471, 0.9636], ["O", 0.7398, 0.286, 0.8411], ["O", 0.1813, 0.8599, 0.6629]]}, "definitions": "The barrier for holes is the channel's valence edge less the insulator's, and that for electrons is the insulator's conduction edge less the channel's. By our own rule, the glass's valence edge passes over one filled level for every 20 anions, which in oxides usually puts it 0.2 to 0.7 eV under the highest, and with nitrogen can put it further. Its conduction edge passes over up to as many empty levels that are spread over fewer than ten atoms.", "run_times": ["r²SCAN and HSE06 on the channel's crystal in our DFT code (8 atoms): 8 s on 16 vCPUs (Intel Xeon).", "melt, quench and vibrations of the glass with PET-MAD, 6 runs (97 atoms): 1,504 to 2,739 s each on 4 vCPUs (AMD EPYC).", "r²SCAN relaxation of the glass in our DFT code, 6 runs (97 atoms): 153 to 1,210 s each on 16 vCPUs (Intel Xeon).", "levels of the glass in our DFT code, once with HSE06 and twice with dielectric-dependent PBE0, 6 runs (97 atoms): 255 to 591 s each on 16 vCPUs (Intel Xeon).", "melt and quench of the insulator on the channel with PET-MAD, 10 runs (274 atoms): 869 to 2,784 s each on 16 vCPUs (AMD EPYC, Intel Xeon).", "r²SCAN relaxation of the stack in our DFT code, 10 runs (370 atoms): 229 to 608 s each on 16 vCPUs (Intel Xeon)."]}